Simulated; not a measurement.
{"series": "Wet etching of Ge(GeH₃)(SiH₃)(OH)–SiH₃, with 3 further water molecules", "what_changes": "the etchant", "about": "These values are gathered from the members' own records, and the series may have further members that aren't given here. A pair of members is compared in the methods that have both. The methods disagree on it if two put it in opposite orders, each by more than any stated margin, and it's otherwise too close to tell if one is within that margin. Signs are counted likewise. A percentage is null where the mean size is within the margin. Agreement between methods doesn't show that they're right.", "quantities": [{"quantity": "the free-energy barrier at 25 °C, in kJ/mol, as the largest rise from the separate reactants, their complex or an intermediate", "methods_and_checks": ["Each cluster is a free molecule, whose name gives the bond that breaks after a dash, or as atoms 1 and 2 of its SMILES, and one step's rate isn't a film's etch rate. The functionals' values are def2-TZVPD single points by PySCF 2.15.1, in SMD water unless another continuum is named, on B3LYP-D4's structures, which a learned potential proposed, and with B3LYP-D4's vibrations. Any CCSD(T) is Psi4 1.11's DLPNO, with MP2's correction to the basis limit and ωB97M-V's solvation. The separate reactants are the cluster alone, and the etchant with its waters, each at 1 mol/L but for water, which is pure. Every method's barrier is along the path whose top is the lowest found by ωB97M-V, though it may start from a minimum beside that path, and every method's highest free energy is on that same path, which needn't be the lowest by the other methods. These calculations missed their check against measurements. ωB97M-V's barriers are 13 kJ/mol (17%) off on average for molecules in water, and order 49 of 53 clearly different pairs rightly, but its differences are about as far off as the measured ones are large. Against films' etch rates it's 27 kJ/mol (30%) off for Si, Ge and their compounds, and 44 (54%) too low for metals' oxides. It orders only 24 of 35 clear pairs of films rightly, and wrongly makes nitride faster than silica in dilute HF, and Ge slower than Si in H₂O₂.", {"for": ["OH⁻"], "about": "Water's own path also runs in such a bath, so a barrier above water's doesn't mean that this etchant slows the step."}, {"for": ["H₂O₂, as an oxidant", "HO₂⁻, as an oxidant", "peracetic acid, as an oxidant"], "about": "In our oxidations by peroxides, ωB97M-V is on average 14 kJ/mol (about 12% of the barrier) above CCSD(T) at 100 highest saddles whose O–O is over 1.7 Å, by up to 49, but on average level with it at 292 shorter ones. So a barrier with a long O–O is probably too high, and its choice between two mechanisms with unlike O–O lengths is unreliable."}, {"for": ["H₂O₂, as an oxidant", "HO₂⁻, as an oxidant", "peracetic acid, as an oxidant"], "about": "The products' complex is the lowest oxidised form that was found, which may lie further steps beyond the last saddle."}], "members": [{"member": "water", "note": "Direct.", "ωB97M-V": 165.8, "PBE0-D3(BJ)": 161.6, "r²SCAN-D4": 161.8, "LC-ωPBE-D3(BJ)": 175.9, "ωB97M-V in C-PCM": 169.8}, {"member": "OH⁻", "note": "Associative.", "ωB97M-V": 88.3, "PBE0-D3(BJ)": 87.1, "r²SCAN-D4": 82.7, "LC-ωPBE-D3(BJ)": 99.7, "ωB97M-V in C-PCM": 86.1}, {"member": "HF", "note": "Direct.", "ωB97M-V": 154.1, "PBE0-D3(BJ)": 152.6, "r²SCAN-D4": 146.6, "LC-ωPBE-D3(BJ)": 165.2, "ωB97M-V in C-PCM": 166.2}, {"member": "F⁻", "note": "Direct. Its record lists a doubt.", "ωB97M-V": 140.4, "PBE0-D3(BJ)": 145.9, "r²SCAN-D4": 140.9, "LC-ωPBE-D3(BJ)": 162.1, "ωB97M-V in C-PCM": 138.4}, {"member": "HF₂⁻", "note": "Direct. Its record lists a doubt.", "ωB97M-V": 152.5, "PBE0-D3(BJ)": 155.8, "r²SCAN-D4": 148.6, "LC-ωPBE-D3(BJ)": 173.0, "ωB97M-V in C-PCM": 152.8}, {"member": "H₂O₂, as an oxidant", "note": "Oxidation in several steps.", "ωB97M-V": 85.0, "PBE0-D3(BJ)": 78.9, "r²SCAN-D4": 67.3, "LC-ωPBE-D3(BJ)": 115.6, "ωB97M-V in C-PCM": 83.5}, {"member": "HO₂⁻, as an oxidant", "note": "Oxidation in several steps.", "ωB97M-V": 45.3, "r²SCAN-D4": 32.5, "ωB97M-V in C-PCM": 48.3}, {"member": "peracetic acid, as an oxidant", "note": "Oxidation in several steps. Its record lists a doubt.", "ωB97M-V": 73.9, "PBE0-D3(BJ)": 72.0, "r²SCAN-D4": 69.0, "LC-ωPBE-D3(BJ)": 89.3, "ωB97M-V in C-PCM": 81.4}]}, {"quantity": "the path's highest free energy above the separate reactants at 25 °C, in kJ/mol", "methods_and_checks": ["Each cluster is a free molecule, whose name gives the bond that breaks after a dash, or as atoms 1 and 2 of its SMILES, and one step's rate isn't a film's etch rate. The functionals' values are def2-TZVPD single points by PySCF 2.15.1, in SMD water unless another continuum is named, on B3LYP-D4's structures, which a learned potential proposed, and with B3LYP-D4's vibrations. Any CCSD(T) is Psi4 1.11's DLPNO, with MP2's correction to the basis limit and ωB97M-V's solvation. The separate reactants are the cluster alone, and the etchant with its waters, each at 1 mol/L but for water, which is pure. Every method's barrier is along the path whose top is the lowest found by ωB97M-V, though it may start from a minimum beside that path, and every method's highest free energy is on that same path, which needn't be the lowest by the other methods. These calculations missed their check against measurements. ωB97M-V's barriers are 13 kJ/mol (17%) off on average for molecules in water, and order 49 of 53 clearly different pairs rightly, but its differences are about as far off as the measured ones are large. Against films' etch rates it's 27 kJ/mol (30%) off for Si, Ge and their compounds, and 44 (54%) too low for metals' oxides. It orders only 24 of 35 clear pairs of films rightly, and wrongly makes nitride faster than silica in dilute HF, and Ge slower than Si in H₂O₂.", {"for": ["OH⁻"], "about": "Water's own path also runs in such a bath, so a barrier above water's doesn't mean that this etchant slows the step."}, {"for": ["H₂O₂, as an oxidant", "HO₂⁻, as an oxidant", "peracetic acid, as an oxidant"], "about": "In our oxidations by peroxides, ωB97M-V is on average 14 kJ/mol (about 12% of the barrier) above CCSD(T) at 100 highest saddles whose O–O is over 1.7 Å, by up to 49, but on average level with it at 292 shorter ones. So a barrier with a long O–O is probably too high, and its choice between two mechanisms with unlike O–O lengths is unreliable."}, {"for": ["H₂O₂, as an oxidant", "HO₂⁻, as an oxidant", "peracetic acid, as an oxidant"], "about": "The products' complex is the lowest oxidised form that was found, which may lie further steps beyond the last saddle."}], "members": [{"member": "water", "ωB97M-V": 165.8, "PBE0-D3(BJ)": 161.6, "r²SCAN-D4": 161.8, "LC-ωPBE-D3(BJ)": 175.9, "ωB97M-V in C-PCM": 169.8}, {"member": "OH⁻", "ωB97M-V": 88.3, "PBE0-D3(BJ)": 87.1, "r²SCAN-D4": 82.7, "LC-ωPBE-D3(BJ)": 99.7, "ωB97M-V in C-PCM": 86.1}, {"member": "HF", "ωB97M-V": 154.1, "PBE0-D3(BJ)": 152.6, "r²SCAN-D4": 146.6, "LC-ωPBE-D3(BJ)": 165.2, "ωB97M-V in C-PCM": 166.2}, {"member": "F⁻", "ωB97M-V": 140.4, "PBE0-D3(BJ)": 145.9, "r²SCAN-D4": 140.9, "LC-ωPBE-D3(BJ)": 162.1, "ωB97M-V in C-PCM": 138.4}, {"member": "HF₂⁻", "ωB97M-V": 152.5, "PBE0-D3(BJ)": 155.8, "r²SCAN-D4": 148.6, "LC-ωPBE-D3(BJ)": 173.0, "ωB97M-V in C-PCM": 152.8}, {"member": "H₂O₂, as an oxidant", "ωB97M-V": 85.0, "PBE0-D3(BJ)": 78.9, "r²SCAN-D4": 67.3, "LC-ωPBE-D3(BJ)": 115.6, "ωB97M-V in C-PCM": 83.5}, {"member": "HO₂⁻, as an oxidant", "ωB97M-V": 44.9, "r²SCAN-D4": 32.5, "ωB97M-V in C-PCM": 38.3}, {"member": "peracetic acid, as an oxidant", "ωB97M-V": 73.9, "PBE0-D3(BJ)": 72.0, "r²SCAN-D4": 69.0, "LC-ωPBE-D3(BJ)": 89.3, "ωB97M-V in C-PCM": 81.4}]}, {"quantity": "the free energy of the whole reaction with the neutral reagent, between separate molecules with no explicit water at 25 °C, in kJ/mol", "methods_and_checks": ["Each cluster is a free molecule, whose name gives the bond that breaks after a dash, or as atoms 1 and 2 of its SMILES, and one step's rate isn't a film's etch rate. The functionals' values are def2-TZVPD single points by PySCF 2.15.1, in SMD water unless another continuum is named, on B3LYP-D4's structures, which a learned potential proposed, and with B3LYP-D4's vibrations. Any CCSD(T) is Psi4 1.11's DLPNO, with MP2's correction to the basis limit and ωB97M-V's solvation. The separate reactants are the cluster alone, and the etchant with its waters, each at 1 mol/L but for water, which is pure.", "Against eight measured equilibria, ωB97M-V's net reactions are 28 kJ/mol (109%) too favourable for the four in which HF replaces a borate's OH, and 6 (47%) off on average for the rest.", {"for": ["HF"], "about": "Against the NBS tables (Wagman et al., J. Phys. Chem. Ref. Data 11, Suppl. 2, 1982), ωB97M-V in SMD hydrates a lone HF 14 kJ/mol (43%) too weakly, and a water 4 kJ/mol (16%) too strongly, which by itself makes the side with HF too high."}], "members": [{"member": "water", "ωB97M-V": -28.4, "PBE0-D3(BJ)": -11.4, "r²SCAN-D4": -24.0, "LC-ωPBE-D3(BJ)": -18.3, "CCSD(T)": -21.1, "ωB97M-V in C-PCM": -27.6}, {"member": "HF", "ωB97M-V": -60.8, "PBE0-D3(BJ)": -41.4, "r²SCAN-D4": -57.2, "LC-ωPBE-D3(BJ)": -49.4, "CCSD(T)": -48.9, "ωB97M-V in C-PCM": -57.6}, {"member": "H₂O₂, as an oxidant", "ωB97M-V": -443.5, "PBE0-D3(BJ)": -420.6, "r²SCAN-D4": -433.5, "LC-ωPBE-D3(BJ)": -436.0, "CCSD(T)": -449.6, "ωB97M-V in C-PCM": -441.6}, {"member": "peracetic acid, as an oxidant", "ωB97M-V": -446.8, "PBE0-D3(BJ)": -421.6, "r²SCAN-D4": -427.4, "LC-ωPBE-D3(BJ)": -440.4, "CCSD(T)": -450.2, "ωB97M-V in C-PCM": -443.1}], "agreement": {"margin": 4.0, "all methods": {"on_each_member's_sign": {"agree": 4, "disagree": 0}, "on_each_pair's_order": {"agree": 5, "disagree": 1}}, "PBE0-D3(BJ) against ωB97M-V": {"on_each_member's_sign": {"agree": 4, "disagree": 0}, "on_each_pair's_order": {"agree": 5, "disagree": 0, "too_close_to_tell": 1}, "mean_difference": 21.1, "mean_absolute_difference_as_percent_of_the_mean_size": 8.6, "mean_absolute_difference_in_changes_between_members_as_percent_of_their_mean_size": 1.7}, "r²SCAN-D4 against ωB97M-V": {"on_each_member's_sign": {"agree": 4, "disagree": 0}, "on_each_pair's_order": {"agree": 5, "disagree": 0, "too_close_to_tell": 1}, "mean_difference": 9.35, "mean_absolute_difference_as_percent_of_the_mean_size": 3.8, "mean_absolute_difference_in_changes_between_members_as_percent_of_their_mean_size": 3.2}, "LC-ωPBE-D3(BJ) against ωB97M-V": {"on_each_member's_sign": {"agree": 4, "disagree": 0}, "on_each_pair's_order": {"agree": 5, "disagree": 0, "too_close_to_tell": 1}, "mean_difference": 8.85, "mean_absolute_difference_as_percent_of_the_mean_size": 3.6, "mean_absolute_difference_in_changes_between_members_as_percent_of_their_mean_size": 1.1}, "CCSD(T) against ωB97M-V": {"on_each_member's_sign": {"agree": 4, "disagree": 0}, "on_each_pair's_order": {"agree": 5, "disagree": 0, "too_close_to_tell": 1}, "mean_difference": 2.42, "mean_absolute_difference_as_percent_of_the_mean_size": 2.9, "mean_absolute_difference_in_changes_between_members_as_percent_of_their_mean_size": 4.0}, "ωB97M-V in C-PCM against ωB97M-V": {"on_each_member's_sign": {"agree": 4, "disagree": 0}, "on_each_pair's_order": {"agree": 5, "disagree": 0, "too_close_to_tell": 1}, "mean_difference": 2.4, "mean_absolute_difference_as_percent_of_the_mean_size": 1.0, "mean_absolute_difference_in_changes_between_members_as_percent_of_their_mean_size": 0.6}}}]}